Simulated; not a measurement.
{"formula": "SrAl(PO4)2", "space_group": "P-3m1", "property": "relaxed structure and formation energy", "method": {"name": "r²SCAN", "program": "dft", "known_error": "On oxides and halides in our tests, it missed measured formation enthalpies by 0.07 eV per atom and volumes by 1% on average. Its competing phases and elements may have used any of our builds. Put on one zero, their energies agreed within 0.13 meV per atom in nine of ten, but about one magnetic run in fifty ended in another state."}, "notes": ["A learned potential took the relaxation's first steps, and DFT finished it. No distortion of lower symmetry was looked for, except any that an order of spins or orbitals brings, so the crystal may be unstable against one.", "The hull is built from a list of measured and predicted phases of these elements, in the same method. Most of those were relaxed by a learned potential and then loosely by DFT, which in a few left the potential's cell as it was.", "The states at the Fermi level are averaged over about 0.1 eV.", "A label such as O1 counts that element's sites, in the structure's order.", "The formation energy is relative to fcc Sr (ferromagnetic in r²SCAN, unlike the real metal; the moments lower that metal by about 8 meV per Sr atom), fcc Al, black P (measured enthalpies usually start from red P or else from white P, which lies higher) and O₂ molecules.", "Our list of phases has no other structure of this formula, so none was compared.", "r²SCAN can give a metal moments that are too large, or that the real one lacks, and can choose the wrong order."], "caution": "Some of these results are doubtful; see the notes after them.", "values": {"formation_energy_eV_per_atom": -2.722, "energy_above_hull_meV_per_atom": 95, "cohesive_energy_eV_per_atom": 5.63, "band_gap_eV": 0.0, "states_at_fermi_level_per_eV_per_atom": 0.32, "unenhanced_sommerfeld_coefficient_mJ_per_K2_per_mol_of_atoms": 0.76, "density_g_per_cm3": 3.37, "volume_Å3_per_atom": 12.51, "magnetic_order": "ferromagnetic", "kind_of_order_is_decided_in_this_method": false, "net_moment_μB_per_formula_unit": 0.99, "dimensions_of_bonding": 3, "is_polar": false, "nearest_neighbours_Å": {"P–O": 1.53, "Al–O": 1.86, "Sr–O": 2.69}, "neighbours": {"Sr": "12 O (6 at 2.69 and 6 at 2.93 Å)", "Al": "6 O at 1.86 Å [AlO₆ octahedron, angles 86 to 94°]", "P": "4 O at 1.53 Å", "O1": "1 P at 1.53 Å and 3 Sr at 2.93 Å", "O2": "1 P at 1.53 Å, 1 Al at 1.86 Å (P–O–Al 160°) and 1 Sr at 2.69 Å"}, "shortest_distances_of_other_pairs_Å": {"Sr–Al": 3.4}, "lowest_mixture_of_other_formulas": [{"formula": "AlPO4", "space_group": "P3_221", "share_of_atoms": 0.5, "formation_energy_eV_per_atom": -2.86, "structure_is_from": "the Materials Project"}, {"formula": "Sr2P2O7", "space_group": "Pnma", "share_of_atoms": 0.458, "formation_energy_eV_per_atom": -3.023, "structure_is_from": "the Materials Project"}, {"formula": "O2", "space_group": "C2/m", "share_of_atoms": 0.042, "formation_energy_eV_per_atom": -0.028, "structure_is_from": "the Materials Project"}], "energy_above_that_mixture_meV_per_atom": 95}, "structure": {"cell": {"a": 5.052, "c": 6.795}, "sites": [["Sr", "1a", 0, 0, 0], ["Al", "1b", 0, 0, 0.5], ["P", "2d", "1/3", "2/3", 0.2614], ["O", "2d", "1/3", "2/3", 0.0359], ["O", "6i", 0.1677, 0.8323, 0.3314]], "relaxed_in": "r²SCAN", "before_relaxation": {"source": "a calculated one from the Alexandria database", "space_group": "P-3m1", "cell": {"a": 5.089, "c": 6.944}, "sites": [["Sr", "1a", 0, 0, 0], ["Al", "1b", 0, 0, 0.5], ["P", "2d", "1/3", "2/3", 0.2634], ["O", "2d", "1/3", "2/3", 0.0416], ["O", "6i", 0.1676, 0.8324, 0.333]]}}, "notes_on_the_results": {"notes": ["In a separate calculation of its elastic constants at 0 K, a strain lowered the structure's energy, so it came out mechanically unstable. These values are for it undistorted.", "Through its 12 O, Sr shares faces with 2 Al, and edges with 6 Sr and 6 P. Through its 6 O, Al shares faces with 2 Sr, and corners with 6 P. Through its 4 O, P shares edges with 3 Sr, and corners with 3 Al.", "The magnetic order is undecided, since a rougher run with opposed spins, which are slight within the atomic spheres, ended near or below parallel spins and wasn't followed up.", "Its Fermi level lies about 0.3 eV below a gap of about 6.4 eV, with 1 hole between them for every 12 atoms. The crystal's carriers and moments are those of holes in its anions' p bands. A functional without exact exchange spreads such holes too far, and so can a hybrid on the same symmetric structure. A real crystal would probably trap them, on single anions or in bonds between two, and not be a magnetic metal."]}, "run_times": {"relaxation_and_ground_state": ["The learned potential PET-MAD, first guess at the structure, which DFT may not use (12 atoms): 15 s on 4 vCPUs (AMD EPYC).", "r²SCAN single point, 6 runs (12 atoms): from 8 s (240 k-points, light settings) to 23 s (240 k-points, spin-polarised, light settings) on 4 vCPUs (AMD EPYC), summing to 83 s.", "r²SCAN single point, 7 runs (spin-polarised): from 7 s to 13 s (both of those: 24 atoms, 144 k-points, light settings) on 16 vCPUs (AMD EPYC), summing to 75 s.", "r²SCAN relaxation, 2 runs (12 atoms, 288 k-points, 6 steps): 10 s and 11 s (spin-polarised) on 16 vCPUs (AMD EPYC).", "r²SCAN single point with band energies, 2 runs (12 atoms, 800 k-points, spin-polarised): 11 s (bands at 4 k-points) and 14 s (bands at 208 k-points) on 16 vCPUs (AMD EPYC).", "Together these used 39 vCPU-minutes."]}}